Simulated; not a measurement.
{"formula": "Bi2Mo3O12", "space_group": "P2_1/c", "property": "point defect", "of": {"defect": "O vacancy", "site": ["O", "4e", 0.3035, 0.0289, 0.9111]}, "method": {"name": "r²SCAN supercell at one k-point, searched from several starting structures in PBEsol, corrected for its size, and set against HSE06's band edges", "program": "VASP 6.6.1, with our DFT code for the band edges and the permittivity, and pydefect 0.10.1 for the correction", "known_error": "Seven anion vacancies' levels were 0.6 eV from measured ones on average; formation energies were 0.5 eV off for Schottky and Frenkel pairs, nearly all in halides, and a like calculation of neutral oxygen vacancies was 0.8 eV off."}, "notes": ["Only the nearest neighbours are listed, so longer bonds may be left out. In such a compound of Bi and Mo, HSE06's gap may be too wide as well as too narrow, and the levels' depths err with it. The edges' error also passes into the formation energies of charged states, and of those with a shallow or localised carrier.", "The remaining notes are on the crystal's structure and ground state.", "With spin–orbit coupling a gap in r²SCAN is usually too narrow, so it needn't be nearer the real one than the gap without."], "caution": "Some of these results are doubtful; see the notes after them.", "values": {"host_band_gap_eV": 3.68, "stable_charges": [2, 1, 0], "further_charges_may_be_stable": true, "transition_levels": [{"charges": "+2/+1", "above_valence_band_eV": 2.13, "below_conduction_band_eV": 1.55, "kind": "electron localised at the defect"}, {"charges": "+1/0", "above_valence_band_eV": null, "below_conduction_band_eV": null}], "formation_energy_with_fermi_level_at_valence_band_top_eV": {"+2": -3.26, "+1": -1.13, "0": null}, "formation_energy_with_fermi_level_in_mid_gap_eV": 0.42, "growth_for_these_energies": {"favours_the_defect": "most", "chemical_potentials_from_elements_at_0_K_eV": {"O": -1.59}, "in_equilibrium_with": ["solid Bi₂Mo₂O₉ from the Materials Project", "solid Mo₄O₁₁ from OQMD"]}, "opposite_growth": {"chemical_potentials_from_elements_at_0_K_eV": {"O": -1.1}, "in_equilibrium_with": ["O₂ gas at 1000 K and 1 bar"], "adds_to_formation_energy_eV": 0.49}, "unpaired_electrons": {"+2": 0, "+1": 1}, "capture_of_a_carrier": {"charge_before": 1, "captures": "hole", "zero_phonon_line_eV": 2.13, "relaxation_energy_eV": 0.87, "mean_phonon_energy_meV": 77, "huang_rhys_factor": 11.3, "classical_barrier_to_nonradiative_capture_eV": 0.46, "emission_peak_if_radiative_eV": 1.26, "emission_width_at_300_K_eV": 0.64}}, "structure": {"cell": {"a": 7.709, "b": 11.463, "c": 11.951, "beta": 114.61}, "sites": [["Bi", "4e", 0.09, 0.1294, 0.4181], ["Bi", "4e", 0.2634, 0.6329, 0.7562], ["Mo", "4e", 0.0435, 0.6139, 0.4191], ["Mo", "4e", 0.2601, 0.1321, 0.8006], ["Mo", "4e", 0.4241, 0.6501, 0.1073], ["O", "4e", 0.0444, 0.2087, 0.8007], ["O", "4e", 0.0606, 0.0542, 0.2394], ["O", "4e", 0.1276, 0.2108, 0.0783], ["O", "4e", 0.1345, 0.5493, 0.5777], ["O", "4e", 0.1564, 0.0584, 0.6603], ["O", "4e", 0.2219, 0.6962, 0.1489], ["O", "4e", 0.2319, 0.7043, 0.4328], ["O", "4e", 0.2962, 0.5606, 0.9791], ["O", "4e", 0.3035, 0.0289, 0.9111], ["O", "4e", 0.3754, 0.2069, 0.4284], ["O", "4e", 0.4568, 0.0503, 0.2799], ["O", "4e", 0.4881, 0.185, 0.7973]], "relaxed_in": "r²SCAN", "starting_structure": "a calculated one from the Materials Project"}, "ground_state": {"method": "r²SCAN", "program": "our DFT code", "energy_above_hull_meV_per_atom": 0, "magnetic_order": "none"}, "notes_on_the_results": {"notes": ["Charges from +2 to 0 were calculated, in a supercell of 136 atoms whose images lie 12.0 Å apart. There, at one mean-value k-point, away from Γ, VASP relaxed eight defect structures with PBEsol, and then, with r²SCAN, the best at each charge that the defect held. A relaxation stops, often at its first step in the second functional, once it is predicted to gain under 4 meV more in the first or 8 meV in the second, and that gain is counted. One that runs out of steps may have up to 50 meV left. The size correction (after Kumagai and Oba) uses a static permittivity of 18 to 37 by axis. Of three sites it is on the one that is lowest at a charge of +2, by 0.52 and 0.74 eV in PBEsol. Its other charges were started only there, and on another site its levels may differ. Of the twelve sites that O has, only three were calculated.", "Aligned by the mean electrostatic potential, HSE06's valence-band top lies 0.47 eV below r²SCAN's, and its conduction-band bottom 0.30 eV above r²SCAN's, whose gap is 2.91 eV with the supercell's settings. These values leave out spin–orbit coupling, which narrows the ground state's gap by 0.17 eV. Unless it is said below, a deep level stays put while those edges move, so its depth changes by that edge's shift.", "At the level (+2/+1) the electron is localised on a single Mo (one with 6 O neighbours). Its energy is taken from the orbital that it fills, in the distorted cell with that orbital empty, since r²SCAN would spread it out, and moves with the conduction-band bottom from r²SCAN to HSE06. The level (+1/0) isn't given: a further electron may well be held like the one before it, but this method can't show how deeply. It isn't known whether the defect can turn negative.", "At a charge of +2, one Mo atom nearby moves 1.0 Å away from the site, and then has 4 O at 1.71 to 1.86 Å, while one other Mo atom moves 0.5 Å. At a charge of +1 the defect has the localised electron. 68% of its orbital is on one Mo, with 16% in all on two O nearby. The Mo's 6 bonds to O, of 1.71 to 2.27 Å, lengthen by between 0.01 and 0.09 Å.", "At a charge of 0 it or the atoms near it can rearrange, but the best such structure that was found misses being stable by 0.57 eV where it comes nearest: its nearest Mo (at first 1.70 Å away) moves about 0.1 Å outwards.", "At a charge of +1 the defect can capture a hole from the valence-band top, which frees 2.13 eV. The atoms then move, by 2.9 amu^½ Å in mass-weighted distance, and give 0.87 eV to phonons, so the emission peaks at 1.26 eV. Of that relaxation, 0.32 eV is the correction for the cell's size, mostly for the ions' polarisation beyond it. The motion and its forces are only those within the cell. By the forces that set off that motion, the phonons' mean energy is 77 meV, and so the Huang–Rhys factor is 11. That makes the band 0.61 eV wide at half its height in the cold, and 0.64 eV at 300 K. The two states' parabolas cross 0.46 eV up, which is the classical barrier to capture without light. Any error in HSE06's gap passes into these energies. Stiff modes rule the phonons' mean energy, so the Huang–Rhys factor is a lower bound. In our tests in GaN, this method's emission peaks were 0.15 to 0.9 eV too low.", "These further numbers aren't settled. By r²SCAN's own states, at +2, +1 and 0, without the trapped one, (+1/0) lies 0.16 eV inside the conduction band.", "By this method an electron also traps itself in the perfect crystal, by 0.56 eV, so no more than the rest of its depth binds it to the defect.", "These numbers aren't settled, and are only for information. With the Fermi level at the valence-band top, the formation energy came out at 2.49 eV or less at a charge of 0. A bound isn't a run's energy, but that of the next charge with a weakly bound carrier added.", "O₂ is taken as no richer than at 1000 K and 1 bar, and all else is at 0 K. With the Fermi level less than 1.63 eV above the valence-band top its energy is below zero, so it would form until it had pushed the Fermi level back.", "Another form of this crystal is 1 meV per atom lower, so this one may be unstable to a distortion that this supercell can't hold.", "The remaining notes are on the crystal's structure and ground state.", "The ground state's band edges weren't searched for again with spin–orbit coupling, so its gap with that may be too wide.", "Without spin–orbit coupling, a wide gap in r²SCAN of an oxide of Bi is typically within about 10% of the measured edge of absorption."]}, "run_times": {"this_property": ["Our DFT code, r²SCAN single point (68 atoms, 12 k-points): 19 s on 16 vCPUs (AMD EPYC).", "Our DFT code, HSE06 single point with band energies (68 atoms, 6 k-points, bands at 3 k-points): 7.0 min on 32 vCPUs (AMD EPYC).", "Our DFT code, r²SCAN single point with band energies (68 atoms, 24 k-points, bands at 4 k-points): 31 s on 16 vCPUs (AMD EPYC).", "Our DFT code, r²SCAN DFPT Γ-point phonons, permittivity and Born charges with their ground state (68 atoms, 20 k-points, further k-points of its own for the field's response): 13 min on 16 vCPUs (AMD EPYC).", "pydefect, finite-size charge corrections, 12 runs: 1 to 4 s each on 4 vCPUs (AMD EPYC), summing to 33 s.", "Its runs, timed or not, include those on the perfect crystal, and any on an element, but not those behind its hull of competing phases."]}}